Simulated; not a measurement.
{"formula": "ScNiRhAl", "space_group": "F-43m", "property": "orbital make-up of the electronic states", "method": {"name": "r²SCAN, with Löwdin's projections of the states", "program": "our DFT code", "known_error": "In our tests on 61 crystals, our DFT code and VASP agreed within 0.05 eV on a centre and 1 point on a share nine times in ten, but another choice of orbitals often changes a share by 10 to 60% of itself, and typically moves a centre by 0.1 eV, or by 0.3 for an early metal's d and 0.7 for a metal's p."}, "notes": ["Our DFT code projects the states on free atoms' orbitals, made orthogonal by Löwdin's method, and our own script averages over energy, so counts and shares are approximate.", "A shell's centre is the mean energy of the middle 80% of its filled states, over all its element's atoms, and its marks are the means around their 10% and 90% points. Its count includes its share of the bonds, so a formally empty shell has one too.", "Energies are from the Fermi level, and states are counted down to −12 eV, or −17 for Sc 3d and Al 3p. A shell may have gaps between its marks, so its centre is a mean and needn't be a level. Weight in a distant band can pull a mark far out, and the centre too.", "Densities of states are of both spins, and are converged to about 5%, except beside narrow peaks and in dips. Those at the Fermi level are averaged over about 0.1 eV, so beside a steep edge they take in its tail.", "The rest of the states lies in shells that aren't named, such as most elements' outer s, or in no orbital, as between the atoms. Most metals' empty p shells aren't projected on, so their neighbours' counts and shares take in part of that weight.", "The d shell of Sc is wide enough to take in part of the neighbours' states, so its weight in the filled states and at the Fermi level can be too high."], "caution": "The crystal's structure or ground state is in some doubt; see the notes after the results.", "structure": {"cell": {"a": 6.114}, "sites": [["Sc", "4a", 0, 0, 0], ["Ni", "4c", 0.25, 0.25, 0.25], ["Rh", "4d", 0.75, 0.75, 0.75], ["Al", "4b", 0.5, 0.5, 0.5]], "relaxed_in": "r²SCAN", "starting_structure": "a calculated one from the Open Quantum Materials Database"}, "values": {"filled_shells": {"Sc 3d": {"electrons_per_atom": 1.9, "centre_eV": -2.8, "lower_mark_eV": -5.5, "upper_mark_eV": -0.6}, "Ni 3d": {"electrons_per_atom": 8.9, "centre_eV": -2.13, "lower_mark_eV": -3.4, "upper_mark_eV": -1.3}, "Rh 4d": {"electrons_per_atom": 8.4, "centre_eV": -3.07, "lower_mark_eV": -4.6, "upper_mark_eV": -1.6}, "Al 3p": {"electrons_per_atom": 2.4, "centre_eV": -3.38, "lower_mark_eV": -5.5, "upper_mark_eV": -0.7}}, "states_at_the_fermi_level_per_eV_per_atom": 0.67, "mean_states_per_eV_per_atom_in_ranges_from_the_fermi_level": {"−1.5 to 0 eV": 0.48, "−0.3 to 0 eV": 0.76, "0 to 0.3 eV": 0.62, "0 to 1.5 eV": 0.53}, "shares_at_the_fermi_level_percent": {"Ni 3d": 30, "Rh 4d": 23, "Sc 3d": 18, "Al 3p": 18, "the rest": 12}, "states_at_the_fermi_level_per_eV_per_atom_of_its_element": {"Sc 3d": 0.47, "Ni 3d": 0.82, "Rh 4d": 0.61, "Al 3p": 0.47}}, "ground_state": {"method": "r²SCAN", "program": "our DFT code", "energy_above_hull_meV_per_atom": 50, "magnetic_order": "none", "kind_of_order_is_decided_in_this_method": false}, "notes_on_the_results": {"notes": ["Within 1.5 eV of the Fermi level the density of states, per eV and atom and averaged over about 0.1 eV, is highest (1.09) at the lower end of that range. Within 1.5 eV of the Fermi level it is lowest (0.12) at −0.55 eV.", "The remaining notes are on the crystal's structure and ground state.", "The magnetic order is undecided, since the lowest states are too close to rank with confidence."]}, "run_times": {"this_property": ["Our DFT code, r²SCAN single point with density of states (4 atoms, 10×10×10 k-mesh, 19×19×19 k-mesh for the density of states): 17 s on 4 vCPUs (AMD EPYC)."]}}